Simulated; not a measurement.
{"formula": "LaRuIrSi2", "space_group": "I-4m2", "property": "orbital make-up of the electronic states", "method": {"name": "r²SCAN, with Löwdin's projections of the states", "program": "our DFT code", "known_error": "In our tests on 61 crystals, our DFT code and VASP agreed within 0.05 eV on a centre and 1 point on a share nine times in ten, but another choice of orbitals often changes a share by 10 to 60% of itself, and typically moves a centre by 0.1 eV, or by 0.3 for an early metal's d and 0.7 for a metal's p."}, "notes": ["Our DFT code projects the states on free atoms' orbitals, made orthogonal by Löwdin's method, and our own script averages over energy, so counts and shares are approximate.", "A shell's centre is the mean energy of the middle 80% of its filled states, over all its element's atoms, and its marks are the means around their 10% and 90% points. Its count includes its share of the bonds, so a formally empty shell has one too.", "Energies are from the Fermi level, and states are counted down to −12 eV, or −17 for La 5d and Si 3p. A shell may have gaps between its marks, so its centre is a mean and needn't be a level. Weight in a distant band can pull a mark far out, and the centre too.", "Densities of states are of both spins, and are converged to about 5%, except beside narrow peaks and in dips. Those at the Fermi level are averaged over about 0.1 eV, so beside a steep edge they take in its tail.", "The rest of the states lies in shells that aren't named, such as most elements' outer s, or in no orbital, as between the atoms. Most metals' empty p shells aren't projected on, so their neighbours' counts and shares take in part of that weight.", "The d shell of La is wide enough to take in part of the neighbours' states, so its weight in the filled states and at the Fermi level can be too high.", "The f shell of La is empty in the free atom, so its count is mixed in from other states, and its weight in the filled states and at the Fermi level depends much on the projection.", "These states are calculated without spin–orbit coupling, which would split Ir 5d."], "values": {"filled_shells": {"La 5d": {"electrons_per_atom": 2.2, "centre_eV": -3.02, "lower_mark_eV": -8.1, "upper_mark_eV": -0.4}, "La 4f": {"electrons_per_atom": 0.2, "centre_eV": -2.27, "lower_mark_eV": -5.6, "upper_mark_eV": -0.3}, "Ru 4d": {"electrons_per_atom": 7.5, "centre_eV": -2.65, "lower_mark_eV": -5.4, "upper_mark_eV": -1.0}, "Ir 5d": {"electrons_per_atom": 8.0, "centre_eV": -3.52, "lower_mark_eV": -5.8, "upper_mark_eV": -1.5}, "Si 3p": {"electrons_per_atom": 2.7, "centre_eV": -3.83, "lower_mark_eV": -6.6, "upper_mark_eV": -1.2}}, "states_at_the_fermi_level_per_eV_per_atom": 0.45, "mean_states_per_eV_per_atom_in_ranges_from_the_fermi_level": {"−1.5 to 0 eV": 0.54, "−0.3 to 0 eV": 0.43, "0 to 0.3 eV": 0.37, "0 to 1.5 eV": 0.47}, "shares_at_the_fermi_level_percent": {"La 5d": 32, "Ru 4d": 20, "Si 3p": 20, "Ir 5d": 12, "La 4f": 3, "the rest": 14}, "states_at_the_fermi_level_per_eV_per_atom_of_its_element": {"La 5d": 0.72, "La 4f": 0.077, "Ru 4d": 0.44, "Ir 5d": 0.26, "Si 3p": 0.22}}, "structure": {"cell": {"a": 4.182, "c": 10.151}, "sites": [["La", "2a", 0, 0, 0], ["Ru", "2c", 0, 0.5, 0.25], ["Ir", "2d", 0, 0.5, 0.75], ["Si", "4e", 0, 0, 0.3648]], "relaxed_in": "r²SCAN", "starting_structure": "a calculated one from the Open Quantum Materials Database"}, "ground_state": {"method": "r²SCAN", "program": "our DFT code", "energy_above_hull_meV_per_atom": 0, "magnetic_order": "none"}, "notes_on_the_results": {"notes": ["Within 1.5 eV of the Fermi level the density of states, per eV and atom and averaged over about 0.1 eV, is highest (1.12) at the upper end of that range. Within 1.5 eV of the Fermi level it is lowest (0.30) at +0.45 eV."]}, "run_times": {"this_property": ["Our DFT code, r²SCAN single point with density of states (5 atoms, 9×9×9 k-mesh, 17×17×17 k-mesh for the density of states): 47 s on 4 vCPUs (AMD EPYC)."]}}